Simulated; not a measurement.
{"formula": "Ba2Mn2S5", "space_group": "P4/mmm", "property": "magnetic ground state among collinear orders", "method": {"name": "r²SCAN", "program": "dft", "known_error": "On metals of V to Ni other than oxides and halides in our tests, it told rightly whether a magnet has a net moment or is an antiferromagnet in 82 of 96, made strong magnets' net moments 14% too large on average, and gave moments to 13 of 22 that have no magnetic order. Its competing phases and elements may have used any of our builds. Put on one zero, their energies agreed within 0.13 meV per atom in nine of ten, but about one magnetic run in fifty ended in another state."}, "notes": ["The moments are spins alone, and a site's is that within a sphere whose radius is about 0.4 of its atom's shortest bond.", "Plain r²SCAN's moments in the antiferromagnetic metals that we tested were about right where the measured ones are large, but 1 to 2 μB too high where those are about 2 μB or less. Plain r²SCAN also gives moments, small or large, to many metals that have no magnetic order.", "Without a U, r²SCAN can turn an insulating sulfide or selenide with moments into a metal, as r²SCAN did GaV₄S₈ in our tests, though most such metals had no gap in HSE06 either."], "caution": "Some of these results are doubtful; see the notes after them.", "structure": {"cell": {"a": 4.759, "c": 9.57}, "sites": [["Ba", "1a", 0, 0, 0], ["Ba", "1b", 0, 0, 0.5], ["Mn", "2h", 0.5, 0.5, 0.2416], ["S", "1c", 0.5, 0.5, 0], ["S", "4i", 0, 0.5, 0.2769]], "relaxed_in": "r²SCAN", "starting_structure": "a calculated one from the Alexandria database"}, "values": {"magnetic_order": "antiferromagnetic", "kind_of_order_is_decided_in_this_method": false, "net_moment_μB_per_formula_unit": 0.0, "site_moments_μB": {"Mn": [3.73, -3.73]}, "list_of_orders": [{"order": "the ground state's order (spins opposed in none of the Mn–Mn pairs at 4.61 Å, none at 4.77 Å and all at 4.92 Å)", "energy_meV_per_magnetic_atom": -4.1}, {"order": "parallel spins", "energy_meV_per_magnetic_atom": 0}, {"order": "spins opposed in all of the Mn–Mn pairs at 4.61 Å, none at 4.77 Å and none at 4.92 Å", "energy_meV_per_magnetic_atom": 56}, {"order": "spins opposed in all of the Mn–Mn pairs at 4.61 Å, none at 4.77 Å and all at 4.92 Å", "energy_meV_per_magnetic_atom": 58}, {"order": "spins opposed in all of the Mn–Mn pairs at 4.61 Å, all at 4.77 Å and all at 4.92 Å", "energy_meV_per_magnetic_atom": 208}]}, "ground_state": {"method": "r²SCAN", "program": "dft", "energy_above_hull_meV_per_atom": 93}, "notes_on_the_results": {"notes": ["By their coarse meshes of k-points, the list's energies can be several meV off.", "The magnetic order is undecided, since the lowest states are too close to rank with confidence. One of them has a net moment of 8.3 μB per formula unit, and the values are for another. Spins are parallel out to 4.76 Å, and opposed in all of the Mn–Mn pairs at 4.95 Å and in none at 6.64 Å. The spins form (001) layers 4.6 to 4.9 Å apart, two up and two down. The pairs that S bridges at over 140° are Mn–S–Mn at 4.62 Å (180°) and 4.76 Å (164°), all parallel.", "This is the lowest state found from 12 collinear starts. The list's distances and energies, per Mn, are from rougher runs with fewer k-points, on the structure relaxed from parallel spins. With the two compared states relaxed and with the full k-points, this state lies 3.0 meV per Mn below parallel spins. The list leaves out further states, from +73 up."]}}